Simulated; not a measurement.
{"formula": "Mg2Ag2In", "space_group": "C2/c", "property": "relaxed structure and formation energy", "method": {"name": "r²SCAN", "program": "dft", "known_error": "On alloys and other crystals with few anions or none in our tests, it missed measured formation enthalpies by 0.05 eV per atom and volumes by 1.5% on average. Its competing phases and elements may have used any of our builds. Put on one zero, their energies agreed within 0.13 meV per atom in nine of ten, but about one magnetic run in fifty ended in another state."}, "notes": ["A learned potential took the relaxation's first steps, and DFT finished it. No distortion of lower symmetry was looked for, except any that an order of spins or orbitals brings, so the crystal may be unstable against one.", "The hull is built from a list of measured and predicted phases of these elements, in the same method. Most of those were relaxed by a learned potential and then loosely by DFT, which in a few left the potential's cell as it was.", "In our tests the cohesive energies of 22 transition metals missed by 0.4 eV per atom on average, and a compound carries its elements' errors in proportion.", "The states at the Fermi level are averaged over about 0.1 eV.", "The formation energy is relative to hcp Mg, fcc Ag and tetragonal In.", "Our list of phases has no other structure of this formula, so none was compared."], "structure": {"cell": {"a": 10.119, "b": 5.232, "c": 7.762, "beta": 110.4}, "sites": [["Mg", "8f", 0.1865, 0.1616, 0.1488], ["Ag", "8f", 0.1082, 0.3314, 0.4581], ["In", "4e", 0, 0.7938, 0.25]], "relaxed_in": "r²SCAN", "before_relaxation": {"source": "a calculated one from the Alexandria database", "space_group": "C2/c", "cell": {"a": 10.263, "b": 5.235, "c": 7.822, "beta": 109.83}, "sites": [["Mg", "8f", 0.1869, 0.1664, 0.1483], ["Ag", "8f", 0.109, 0.3323, 0.4573], ["In", "4e", 0, 0.7996, 0.25]]}}, "values": {"formation_energy_eV_per_atom": -0.162, "energy_above_hull_meV_per_atom": 18, "cohesive_energy_eV_per_atom": 2.47, "band_gap_eV": 0.0, "states_at_fermi_level_per_eV_per_atom": 0.25, "unenhanced_sommerfeld_coefficient_mJ_per_K2_per_mol_of_atoms": 0.6, "density_g_per_cm3": 6.54, "volume_Å3_per_atom": 19.26, "magnetic_order": "none", "dimensions_of_bonding": 3, "is_polar": false, "nearest_neighbours_Å": {"Ag–Ag": 2.84, "Ag–In": 2.9, "Mg–Ag": 2.92}, "neighbours": {"Mg": "6 Ag at 2.92 to 3.03 Å, 3 In (1 at 2.99, 1 at 3.02 and 1 at 3.07 Å) and 3 Mg (2 at 3.09 and 1 at 3.15 Å) [anticuboctahedron]", "Ag": "3 Ag (1 at 2.84, 1 at 3.05 and 1 at 3.21 Å), 3 In (1 at 2.90, 1 at 2.91 and 1 at 3.24 Å) and 6 Mg at 2.92 to 3.03 Å [anticuboctahedron]", "In": "6 Ag (2 at 2.90, 2 at 2.91 and 2 at 3.24 Å) and 6 Mg (2 at 2.99, 2 at 3.02 and 2 at 3.07 Å) [anticuboctahedron]"}, "lowest_mixture_of_other_formulas": [{"formula": "Mg5Ag6In", "space_group": "Immm", "share_of_atoms": 0.6, "formation_energy_eV_per_atom": -0.198, "structure_is_from": "Alexandria"}, {"formula": "MgAgIn", "space_group": "P-62m", "share_of_atoms": 0.3, "formation_energy_eV_per_atom": -0.159, "structure_is_from": "Alexandria"}, {"formula": "MgIn", "space_group": "P4/mmm", "share_of_atoms": 0.1, "formation_energy_eV_per_atom": -0.136, "structure_is_from": "the Materials Project"}], "energy_above_that_mixture_meV_per_atom": 18}, "notes_on_the_results": {"notes": ["The relaxed crystal is itself among the listed phases, one from Alexandria.", "No lower state came from starting with parallel spins."]}, "run_times": {"relaxation_and_ground_state": ["The learned potential PET-MAD, first guess at the structure, which DFT may not use (10 atoms): 9 s on 4 vCPUs (AMD EPYC).", "r²SCAN single point, 2 runs (10 atoms): 11 s (192 k-points, light settings) and 17 s (60 k-points, spin-polarised) on 4 vCPUs (AMD EPYC).", "r²SCAN single point, 3 runs (10 atoms): from 8 s (192 k-points, spin-polarised, light settings) to 10 s (480 k-points) on 16 vCPUs (AMD EPYC), summing to 27 s.", "r²SCAN relaxation, 2 runs (10 atoms, 5 steps): 12 s (192 k-points) and 16 s (480 k-points) on 16 vCPUs (AMD EPYC).", "r²SCAN single point with band energies (10 atoms, 240 k-points, bands at 356 k-points): 19 s on 16 vCPUs (AMD EPYC).", "Together these used 22 vCPU-minutes."]}}